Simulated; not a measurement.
{"formula": "MgIr2Al2", "space_group": "P4/mbm", "property": "Mössbauer parameters", "of": {"nucleus": "193Ir"}, "method": {"name": "r²SCAN", "program": "dft", "known_error": "These runs use's own PAW data, which differ from the ground state's."}, "notes": ["Spin–orbit coupling is left out, which can move the gradients at and beside Ir. In our tests it moved some heavy elements' by next to nothing, and Bi's in Bi₂Se₃ by over half."], "structure": {"cell": {"a": 7.229, "c": 2.851}, "sites": [["Mg", "2a", 0, 0, 0], ["Ir", "4h", 0.163, 0.663, 0.5], ["Al", "4g", 0.3674, 0.8674, 0]], "relaxed_in": "r²SCAN", "starting_structure": "a calculated one from the Alexandria database"}, "values": {"sites": {"Ir": {"isomer_shift_mm_per_s": 0.17, "quadrupole_splitting_mm_per_s": -5.12, "Vzz_1e21_V_per_m2": -33.0, "asymmetry": 0.17, "Vzz_axis": "along c"}}}, "ground_state": {"method": "r²SCAN", "program": "dft", "energy_above_hull_meV_per_atom": 39, "magnetic_order": "none"}, "notes_on_the_results": {"notes": ["The parameters are for atoms at rest. Velocities are for the γ ray of 73 keV. The splitting has the sign of eQVzz, for the ground level's tabulated quadrupole moment Q of +751 mb (Stone, IAEA, INDC(NDS)-0833, 2021).", "By Löwdin's projections in the DFT code, Ir's d orbitals hold 8.34 electrons, and dxy + dx²−y² − (dxz + dyz)/2 − dz² is +0.19, with z along the axis of Vzz. These counts move charge from anions to cations, so they compare only between sites with like neighbours, and to about 0.03 electron. A positive imbalance makes Vzz more positive, but uneven p orbitals, which aren't counted, often outweigh it.", "The isomer shift is against Ir metal, from the density at the nucleus by a straight line that is fitted to the measured shifts of 7 sites. So few sites make the known error itself unsure, and five of them are complex ions, which we calculated in salts of our own choice."]}, "run_times": {"this_property": ["r²SCAN single point with electric field gradients (10 atoms, 2,560 k-points): 87 s on 4 vCPUs (Intel Xeon).", "r²SCAN single point with electric field gradients on a coarser k-mesh as a check (10 atoms, 1,274 k-points): 17 s on 4 vCPUs (Intel Xeon).", "r²SCAN single point (10 atoms, 576 k-points): 14 s on 4 vCPUs (AMD EPYC).", "Together these used 7.9 vCPU-minutes."]}}